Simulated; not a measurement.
{"formula": "C14H10Cl4", "space_group": "P2_1", "property": "refractive index and optical absorption", "method": {"name": "r²SCAN+rVV10 by independent particles, moved to HSE06's gap, without excitons, local fields, phonons or spin–orbit coupling", "program": "dft", "known_error": "In our tests on three crystals of molecules or rare-gas atoms the refractive index was 6 to 9% too high, partly because their relaxed cells are denser than the measured ones."}, "notes": ["The onsets rest on HSE06's gap, which is too narrow in such crystals, and leave out excitons, which lower a real edge and so take back much of that error, or reverse it. In our two tests, that gap lay 0.3 and 0.4 eV above the measured edge of absorption.", "Coordinates of k are in the reciprocal axes of the conventional cell.", "The remaining notes are on the crystal's structure and ground state.", "In a crystal of molecules, the gap in r²SCAN+rVV10 was typically 35 to 45% narrower than by G₀W₀ in our tests."], "values": {"refractive_index_at_long_wavelengths": 1.8, "electronic_permittivity": 3.23, "refractive_index_at_589_nm": 1.84, "refractive_index_at_589_nm_by_polarisation": {"along b": 1.82, "at 11° from c": 1.83, "at 27° from a": 1.86}, "birefringence_at_long_wavelengths": 0.036, "birefringence_at_589_nm": 0.04, "abbe_number": 26, "onset_of_direct_absorption_at_1_per_μm_eV": 4.76, "onset_above_band_gap_eV": 0.03, "onset_of_direct_absorption_at_10_per_μm_eV": 4.89, "direct_absorption_at_589_nm_per_μm": 0, "efficiency_of_an_ideal_solar_cell_0.5_μm_thick_by_direct_absorption_percent": 0.0}, "structure": {"cell": {"a": 6.086, "b": 11.929, "c": 9.336, "beta": 105.54}, "sites": [["C", "2a", 0.0103, 0, 0.0569], ["C", "2a", -0.0037, 0.6679, 0.2472], ["C", "2a", 0.0456, 0.0882, 0.2979], ["C", "2a", 0.0786, 0.9935, 0.9122], ["C", "2a", 0.08, 0.8737, 0.8554], ["C", "2a", 0.0781, 0.5685, 0.2023], ["C", "2a", 0.1166, 0.0748, 0.1692], ["C", "2a", 0.138, 0.5264, 0.6837], ["C", "2a", 0.1425, 0.743, 0.3401], ["C", "2a", 0.1732, 0.4385, 0.9207], ["C", "2a", 0.2478, 0.4516, 0.7939], ["C", "2a", 0.3095, 0.5435, 0.2568], ["C", "2a", 0.3729, 0.7176, 0.3882], ["C", "2a", 0.458, 0.6171, 0.35], ["H", "2a", 0.086, 0.333, 0.1734], ["H", "2a", 0.0788, 0.8217, 0.3703], ["H", "2a", 0.1307, 0.149, 0.3801], ["H", "2a", 0.1828, 0.1893, 0.7946], ["H", "2a", 0.196, 0.5379, 0.5845], ["H", "2a", 0.2528, 0.0247, 0.9318], ["H", "2a", 0.2606, 0.3786, 1.004], ["H", "2a", 0.3796, 0.4667, 0.2252], ["H", "2a", 0.3925, 0.4036, 0.7814], ["H", "2a", 0.3626, 0.097, 0.6101], ["Cl", "2a", 0.1746, 0.8727, 0.6898], ["Cl", "2a", 0.2631, 0.7866, 0.9924], ["Cl", "2a", 0.341, 0.1587, 0.1491], ["Cl", "2a", 0.4395, 0.3159, 0.5074]], "relaxed_in": "r²SCAN+rVV10", "starting_structure": "a measured one from the Crystallography Open Database"}, "ground_state": {"method": "r²SCAN+rVV10", "program": "dft", "energy_above_hull_meV_per_atom": 177, "magnetic_order": "none"}, "notes_on_the_results": {"notes": ["Every transition is moved up by 0.80 eV, which makes the least direct gap 4.76 eV, as in HSE06. The band gap in HSE06 is 4.73 eV, and without phonons nothing is absorbed between the two.", "The transition across r²SCAN+rVV10's least direct gap, at the zone-boundary point k = (0, 0, 0.5), is weak: its Kane energy 2|p|²/m is 0.72 eV, as a mean over polarisations. The first transition at that point whose mean Kane energy is 1 eV or more lies 0.85 eV higher.", "Some polarisation reaches 1 per μm at 4.76 eV, and at 4.92 eV all of them do, a spread of 0.16 eV. The first polarisation lies nearly perpendicular to the ab plane and the last at 7° from a, 89° apart.", "Up to 12 eV, the mean ε₂, smoothed by 0.1 eV, has peaks of 2.7 at 5.1 eV, 6.0 at 5.8 eV and 0.91 at 7.4 eV."]}, "run_times": {"this_property": ["HSE06 single point with band energies (56 atoms, 12 k-points, bands at 6 k-points): 54 s on 32 vCPUs (Intel Xeon).", "r²SCAN+rVV10 single point with independent-particle optics (56 atoms, 36 k-points, 18-point k-mesh for the optics, 243 bands, k·p interpolation between the k-points): 46 s on 16 vCPUs (AMD EPYC).", "r²SCAN+rVV10 single point with independent-particle optics (56 atoms, 36 k-points, 1 k-point for the optics, 90 empty bands): 1.8 min on 16 vCPUs (Intel Xeon).", "Together these used 70 vCPU-minutes."]}}